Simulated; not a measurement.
{"formula": "Sc8AsP3Te3", "space_group": "R-3m", "property": "orbital make-up of the electronic states", "method": {"name": "r²SCAN, with Löwdin's projections of the states", "program": "our DFT code", "known_error": "In our tests on 61 crystals, our DFT code and VASP agreed within 0.05 eV on a centre and 1 point on a share nine times in ten, but another choice of orbitals often changes a share by 10 to 60% of itself, and typically moves a centre by 0.1 eV, or by 0.3 for an early metal's d and 0.7 for a metal's p."}, "notes": ["Our DFT code projects the states on free atoms' orbitals, made orthogonal by Löwdin's method, and our own script averages over energy, so counts and shares are approximate.", "A shell's centre is the mean energy of the middle 80% of its filled states, over all its element's atoms, and its marks are the means around their 10% and 90% points. Its count includes its share of the bonds, so a formally empty shell has one too.", "Energies are from the Fermi level, and states are counted down to −17 eV. A shell may have gaps between its marks, so its centre is a mean and needn't be a level. Weight in a distant band can pull a mark far out, and the centre too.", "Densities of states are of both spins, and are converged to about 5%, except beside narrow peaks and in dips. Those at the Fermi level are averaged over about 0.1 eV, so beside a steep edge they take in its tail.", "The rest of the states lies in shells that aren't named, such as most elements' outer s, or in no orbital, as between the atoms. Most metals' empty p shells aren't projected on, so their neighbours' counts and shares take in part of that weight.", "The d shell of Sc is wide enough to take in part of the neighbours' states, so its weight in the filled states and at the Fermi level can be too high.", "These states are calculated without spin–orbit coupling, which would split Te 5p."], "values": {"filled_shells": {"Sc 3d": {"electrons_per_atom": 1.9, "centre_eV": -2.6, "lower_mark_eV": null, "upper_mark_eV": -0.2}, "As 4s": {"electrons_per_atom": 1.6, "centre_eV": -11.37, "lower_mark_eV": -11.7, "upper_mark_eV": -10.2}, "As 4p": {"electrons_per_atom": 4.1, "centre_eV": -3.25, "lower_mark_eV": -5.1, "upper_mark_eV": -2.3}, "P 3p": {"electrons_per_atom": 4.1, "centre_eV": -3.53, "lower_mark_eV": -5.0, "upper_mark_eV": -2.6}, "Te 5s": {"electrons_per_atom": 1.7, "centre_eV": -12.33, "lower_mark_eV": -12.9, "upper_mark_eV": -11.1}, "Te 5p": {"electrons_per_atom": 4.7, "centre_eV": -3.93, "lower_mark_eV": -5.4, "upper_mark_eV": -2.3}}, "states_at_the_fermi_level_per_eV_per_atom": 0.5, "mean_states_per_eV_per_atom_in_ranges_from_the_fermi_level": {"−1.5 to 0 eV": 0.27, "−0.3 to 0 eV": 0.49, "0 to 0.3 eV": 0.46, "0 to 1.5 eV": 0.74}, "shares_at_the_fermi_level_percent": {"Sc 3d": 87, "Te 5p": 3, "P 3p": 2, "the rest": 7}, "states_at_the_fermi_level_per_eV_per_atom_of_its_element": {"Sc 3d": 0.81, "As 4s": 0.003, "As 4p": 0.031, "P 3p": 0.05, "Te 5s": 0.003, "Te 5p": 0.08}}, "structure": {"cell": {"a": 7.743, "c": 19.757}, "sites": [["Sc", "6c", 0, 0, 0.2656], ["Sc", "18h", 0.1621, 0.8379, 0.5953], ["As", "3a", 0, 0, 0], ["P", "9e", 0.5, 0, 0], ["Te", "9d", 0.5, 0, 0.5]], "relaxed_in": "r²SCAN", "starting_structure": "a calculated one from the Alexandria database"}, "ground_state": {"method": "r²SCAN", "program": "our DFT code", "energy_above_hull_meV_per_atom": 82, "magnetic_order": "none"}, "notes_on_the_results": {"notes": ["Part of Sc 3d lies far down, among the s bands, which pull its lower mark down to −7.2 eV, so that isn't given as a value.", "Within 1.5 eV of the Fermi level the density of states, per eV and atom and averaged over about 0.1 eV, is highest (1.12) at the upper end of that range. Unaveraged, it is under 0.002, as in a gap or a very light band, from about −1.32 to −1.12 eV."]}, "run_times": {"this_property": ["Our DFT code, r²SCAN single point with density of states (15 atoms, 6×6×6 k-mesh, 11×11×11 k-mesh for the density of states): 68 s on 16 vCPUs (Intel Xeon)."]}}